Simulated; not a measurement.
{"material": "amorphous Sn₇₀In₃₀ oxide", "family": "amorphous oxide semiconductors", "design": {"base": "Sn", "second": "In", "second_percent": 30, "third": null, "third_percent": 0, "fourth": null, "fourth_percent": 0}, "nominal_atomic_percent": {"In": 10.53, "O": 64.91, "Sn": 24.56}, "method": "One cell of this glass, which learned potentials quenched from the melt and DFT then relaxed. One cell's values scatter about the glass's. Springs kept the hot anions from pairing. So fast a quench leaves more disorder than a real glass has, and the composition may really crystallise or unmix. VASP then calculated the cells in r²SCAN+rVV10 at one k-point, without spin. A cell counts as relaxed if no force is over 0.15 eV/Å. A learned potential proposes how the ions follow a strain or a field, and directions in which it slides are pinned. That can leave one cell's modulus a fifth too high. The moduli are Voigt's averages, an upper bound. Neighbours are counted within 1.32 times the cation's usual distance to its three nearest anions, and their means are over the cations. The mean bond length averages each kind of bond's median. The formation energy is from the elements' crystals and molecules, whose runs had their own cutoff and k-meshes, with no correction. The electrons' responses are plain r²SCAN's. ε∞ is from our DFT code, by perturbation theory on a 3×3×3 mesh, with the cells as VASP had relaxed them. The ions' part of κ is VASP's, with Born charges from a finite field at one k-point. The spectrum is VASP's, of independent electrons on a 3×3×3 mesh, with the empty bands raised by HSE06's shift. Tauc's line is fitted where α is 30,000 to 200,000 per cm, and no gap is given where it ends well below the cells' lowest transitions. The index is at 633 nm, from our DFT code's ε∞, with that spectrum's dispersion.", "check_against_measurements": {"summary": "Against measurements on dense films and bulk glasses of oxides and oxynitrides, this method's mean error, and its root-mean-square error in a change, were: density 1% low and 5% (45 cases); Young's modulus 18% low and 21% (29 cases); index 1% high and 3% (34 cases); dielectric constant κ 3% low and 37% (76 cases); Tauc gap 13% low and 23% (31 cases, and 1 with no value). Over amorphous materials of all sorts, they were 1% high and 2% for 50 bond lengths, and 1% high and 13% for 53 coordination numbers. No formation energy or thermal conductivity was compared. Those cases had ε∞ from VASP's finite field at one k-point, so the index and κ with our DFT code's ε∞ haven't been compared with measurements.", "properties": {"density": {"bar": "met", "least_change_taken_as_resolved": "12%"}, "Young's modulus": {"bar": "missed, with an error in a change of 21% (23% among films), against a bar of 11% and 64% for predicting no change", "least_change_taken_as_resolved": "26%"}, "refractive index": {"bar": "missed, with an error in a change of 4.1% among films, against a bar of 3.5% and 19% for predicting no change", "least_change_taken_as_resolved": "7%"}, "dielectric constant κ": {"bar": "missed, with an error in a change of 37% (45% among films), against a bar of 15% and 90% for predicting no change", "least_change_taken_as_resolved": "57%"}, "mean bond length": {"bar": "missed, with an error in a change of 2.7% among films, against a bar of 2% and 22% for predicting no change", "least_change_taken_as_resolved": "4%"}, "mean coordination number": {"bar": "missed, with an error in a change of 13% (15% among films), against a bar of 10% and 69% for predicting no change", "least_change_taken_as_resolved": "17%"}}}, "atoms_in_the_cell": {"In": 10, "O": 63, "Sn": 24}, "density_g_per_cm3": 6.481, "youngs_modulus_gpa": 108.602, "mean_coordination": 5.529, "mean_bond_length_angstrom": 2.08, "formation_energy_ev_per_atom": -1.727, "static_dielectric_constant": 14.133, "refractive_index": 2.149, "bulk_modulus_gpa": 109.562, "shear_modulus_gpa": 40.681, "electronic_dielectric_constant": 4.335, "hse06_gap_between_levels_at_gamma_ev": 2.138, "failures": [], "structure_from_the_learned_potential": {"cubic_cell_side_angstrom": 10.876, "positions_angstrom": {"In": [[7.851, 4.395, 3.075], [0.274, 4.165, 4.686], [1.029, 1.106, 6.51], [2.796, 4.942, 2.019], [4.724, 3.422, 7.443], [2.06, 0.281, 3.292], [10.617, 5.651, 0.709], [2.913, 8.879, 6.083], [3.568, 10.389, 8.944], [9.41, 4.365, 8.808]], "O": [[2.903, 3.085, 8.371], [7.794, 10.667, 9.884], [8.872, 8.751, 6.431], [9.73, 4.272, 2.125], [8.257, 8.335, 0.574], [0.608, 4.057, 9.036], [3.568, 4.158, 0.157], [8.839, 5.502, 10.505], [2.873, 7.998, 4.125], [3.226, 5.887, 8.697], [5.941, 5.221, 7.313], [8.836, 1.733, 1.214], [5.918, 5.793, 10.009], [9.561, 10.865, 2.863], [3.078, 1.258, 10.391], [5.46, 2.309, 1.256], [1.036, 3.162, 6.32], [9.145, 4.726, 4.738], [1.723, 0.199, 8.23], [10.441, 10.061, 0.101], [3.011, 6.994, 1.387], [7.835, 6.439, 2.554], [4.027, 4.319, 3.519], [5.732, 7.931, 1.123], [5.562, 9.157, 4.102], [6.327, 4.418, 4.798], [8.277, 3.455, 7.197], [6.625, 4.639, 1.312], [3.19, 1.775, 2.333], [6.825, 8.262, 8.984], [5.112, 10.617, 10.263], [0.339, 1.83, 10.86], [1.355, 8.424, 7.49], [5.849, 1.938, 6.612], [5.191, 6.673, 3.421], [7.541, 0.03, 4.618], [2.131, 9.239, 10.205], [7.226, 10.854, 7.301], [4.341, 7.283, 6.469], [10.1, 0.679, 5.727], [0.804, 9.47, 2.745], [9.096, 5.976, 7.438], [2.096, 10.68, 5.263], [5.848, 2.783, 9.15], [1.332, 5.556, 3.468], [1.184, 3.998, 0.984], [8.703, 8.67, 3.509], [9.931, 8.232, 8.755], [9.94, 0.018, 8.491], [6.38, 10.64, 1.636], [4.408, 10.134, 6.945], [3.498, 10.005, 1.998], [0.844, 6.617, 10.175], [8.652, 2.422, 9.428], [6.936, 6.859, 5.577], [7.02, 2.471, 3.363], [4.24, 8.211, 9.37], [0.798, 5.836, 6.335], [0.658, 2.254, 3.502], [0.018, 8.244, 5.066], [4.671, 0.978, 4.325], [10.608, 7.267, 1.986], [3.52, 4.531, 6.146]], "Sn": [[1.03, 7.563, 3.494], [9.45, 9.965, 4.878], [5.218, 6.847, 8.321], [4.831, 5.748, 5.182], [5.522, 3.859, 10.778], [9.479, 0.852, 10.332], [6.988, 7.737, 3.832], [7.761, 5.103, 6.164], [1.922, 4.681, 7.514], [9.849, 9.104, 1.751], [8.34, 9.439, 8.244], [2.016, 2.947, 10.208], [4.31, 0.675, 0.984], [6.561, 9.384, 10.847], [4.251, 8.268, 2.594], [0.55, 9.583, 9.084], [7.709, 0.756, 2.693], [10.497, 7.397, 6.91], [7.277, 6.447, 0.588], [5.788, 0.035, 5.664], [2.662, 7.258, 10.199], [10.66, 2.572, 1.788], [7.336, 1.867, 8.001], [4.955, 2.619, 3.309]]}}, "structure_relaxed_by_dft": {"cubic_cell_side_angstrom": 10.864, "positions_angstrom": {"In": [[7.837, 4.393, 3.076], [0.266, 4.174, 4.683], [1.013, 1.104, 6.523], [2.793, 4.928, 2.012], [4.718, 3.408, 7.418], [2.05, 0.296, 3.304], [10.6, 5.635, 0.709], [2.91, 8.872, 6.08], [3.565, 10.376, 8.937], [9.403, 4.366, 8.795]], "O": [[2.905, 3.063, 8.359], [7.793, 10.648, 9.885], [8.873, 8.756, 6.424], [9.717, 4.258, 2.13], [8.25, 8.327, 0.578], [0.606, 4.041, 9.027], [3.569, 4.15, 0.151], [8.822, 5.497, 10.489], [2.877, 7.98, 4.124], [3.216, 5.878, 8.683], [5.94, 5.209, 7.314], [8.814, 1.742, 1.201], [5.905, 5.787, 10.002], [9.568, 0.01, 2.851], [3.071, 1.254, 10.392], [5.461, 2.296, 1.249], [1.028, 3.158, 6.309], [9.134, 4.74, 4.736], [1.723, 0.202, 8.236], [10.428, 10.055, 0.097], [3.008, 6.986, 1.391], [7.837, 6.438, 2.552], [4.029, 4.313, 3.512], [5.722, 7.922, 1.124], [5.555, 9.143, 4.12], [6.318, 4.424, 4.798], [8.274, 3.455, 7.166], [6.61, 4.634, 1.319], [3.177, 1.79, 2.332], [6.812, 8.248, 8.973], [5.107, 10.604, 10.256], [0.341, 1.819, 10.849], [1.349, 8.416, 7.487], [5.848, 1.937, 6.571], [5.196, 6.661, 3.408], [7.538, 0.032, 4.609], [2.125, 9.219, 10.207], [7.217, 10.843, 7.296], [4.334, 7.274, 6.457], [10.076, 0.695, 5.721], [0.812, 9.464, 2.74], [9.088, 5.977, 7.434], [2.081, 10.667, 5.273], [5.854, 2.777, 9.128], [1.338, 5.547, 3.467], [1.183, 3.983, 0.986], [8.698, 8.675, 3.494], [9.917, 8.222, 8.756], [9.934, 0.027, 8.473], [6.374, 10.618, 1.646], [4.411, 10.121, 6.942], [3.495, 9.999, 2.014], [0.837, 6.601, 10.157], [8.643, 2.427, 9.405], [6.948, 6.876, 5.582], [7.012, 2.468, 3.373], [4.234, 8.203, 9.358], [0.79, 5.829, 6.339], [0.655, 2.244, 3.504], [0.016, 8.218, 5.052], [4.655, 0.964, 4.315], [10.607, 7.257, 1.971], [3.504, 4.524, 6.13]], "Sn": [[1.036, 7.553, 3.481], [9.446, 9.965, 4.869], [5.21, 6.836, 8.308], [4.807, 5.741, 5.162], [5.52, 3.851, 10.761], [9.468, 0.862, 10.312], [6.991, 7.732, 3.829], [7.749, 5.11, 6.159], [1.919, 4.665, 7.505], [9.849, 9.097, 1.745], [8.327, 9.426, 8.24], [2.012, 2.938, 10.194], [4.301, 0.67, 0.99], [6.553, 9.373, 10.836], [4.251, 8.262, 2.598], [0.547, 9.574, 9.084], [7.705, 0.76, 2.688], [10.485, 7.394, 6.906], [7.266, 6.442, 0.589], [5.785, 0.021, 5.652], [2.658, 7.244, 10.194], [10.646, 2.559, 1.789], [7.335, 1.876, 7.966], [4.951, 2.608, 3.303]]}}, "run_times": ["r²SCAN response to a field in our DFT code, 4 runs (97 atoms): 25 to 35 s each on one H100."]}